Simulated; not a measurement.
{"formula": "Pd6InBi", "space_group": "P4/mmm", "property": "Bader charges", "method": {"name": "r²SCAN, with Bader's analysis of the density", "program": "our DFT code", "known_error": "In our tests on over 100 crystals, our DFT code's and VASP's mean charges of an element differed by 0.01 e in the median, and by about 0.3 e at most, in perchlorates, where our DFT code's match a calculation with all the electrons."}, "notes": ["A Bader charge is not an oxidation state: in a salt it's usually smaller, and in an alloy it also counts how the atoms share the space.", "Our own script averages the atoms' charges, and gives any maximum of the density on a bond between two like atoms of a non-metal or metalloid to those atoms.", "Electrons between the atoms, as in an electride, count as an atom's unless the density has a maximum there.", "The values leave out spin–orbit coupling."], "values": {"mean_charges_e": {"Pd": -0.26, "In": 0.84, "Bi": 0.72}, "mean_basin_volumes_Å3": {"Pd": 16.5, "In": 14.8, "Bi": 18.3}}, "structure": {"cell": {"a": 4.043, "c": 8.1}, "sites": [["Pd", "1a", 0, 0, 0], ["Pd", "1b", 0, 0, 0.5], ["Pd", "4i", 0, 0.5, 0.2443], ["In", "1c", 0.5, 0.5, 0], ["Bi", "1d", 0.5, 0.5, 0.5]], "relaxed_in": "r²SCAN", "starting_structure": "a calculated one from the Alexandria database"}, "ground_state": {"method": "r²SCAN", "program": "our DFT code", "energy_above_hull_meV_per_atom": 0, "magnetic_order": "none"}, "run_times": {"this_property": ["Our DFT code, r²SCAN single point with Bader charges (8 atoms, 648 k-points): 24 s on 4 vCPUs (AMD EPYC)."]}}